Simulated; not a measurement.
{"formula": "CeLuCu2O2Te2", "space_group": "P4mm", "property": "effective masses", "method": {"name": "r²SCAN without spin–orbit coupling or phonons, as the bare bands' conductivity masses, averaged over each edge's carriers at 300 K", "program": "The DFT code and BoltzTraP2 26.3.1", "known_error": "Our tests don't cover masses that fail their checks, or that are from a gap under 0.1 eV."}, "notes": ["Carrier masses, by BoltzTraP2 on the DFT code's bands in r²SCAN without spin–orbit coupling, whose gap is 0.05 eV. They are averaged over the carriers in all of a band edge's valleys at 300 K, with one relaxation time. The figures in these notes are only a guide, and aren't given as values.", "Values are capped at 50 mₑ. A heavier mass is only rough, and the interpolation's noise can make it far too light.", "The remaining notes are on the crystal's structure and ground state.", "r²SCAN leaves the 4f electron of trivalent Ce at the Fermi level, which can make an insulator a metal. A partly filled 4f shell has several states in r²SCAN, and a calculation can end in one that is up to 0.1 eV per atom above the lowest.", "Beside the open 4f shell of trivalent Ce, Eu or Yb, the gap in r²SCAN usually opens at the 4f levels, and was 4 to 8 times too narrow in our tests on five oxides.", "r²SCAN can choose the wrong magnetic order, or give one to a crystal that really has none."], "caution": "Some of these results are doubtful; see the notes after them.", "values": {"electron_mass_mₑ": null, "hole_mass_mₑ": null}, "structure": {"cell": {"a": 4.013, "c": 9.422}, "sites": [["Ce", "1a", 0, 0, 0], ["Lu", "1b", 0.5, 0.5, 0.2359], ["Cu", "2c", 0.5, 0, 0.6201], ["O", "2c", 0.5, 0, 0.131], ["Te", "1a", 0, 0, 0.4357], ["Te", "1b", 0.5, 0.5, 0.8016]], "relaxed_in": "r²SCAN", "starting_structure": "a calculated one from the Open Quantum Materials Database"}, "ground_state": {"method": "r²SCAN", "program": "dft", "energy_above_hull_meV_per_atom": 68, "magnetic_order": "ferromagnetic", "kind_of_order_is_decided_in_this_method": false}, "notes_on_the_results": {"notes": ["Electrons, whose edge lies at Z: 0.77 mₑ in the ab plane and 650 along c, with a harmonic mean of 1.15. Their band comes within 0.02 eV of that edge at Γ, where the gap counts as direct. Their density-of-states mass, that of one band with both spins which would hold as many carriers as all their valleys do, is 1.20 mₑ. At the edge's own wavevector, the next band of its spin lies 0.37 eV higher. Among the states within 0.1 eV of the edge, that vertical distance falls to about 0.26 eV. The other spin's edge lies about 0.63 eV higher.", "Holes, whose edge lies at Γ: 5.20 mₑ in the ab plane and 18.6 along c, with a harmonic mean of 6.84. Their density-of-states mass, that of one band with both spins which would hold as many carriers as all their valleys do, is 5.98 mₑ. At the edge's own wavevector, the next band of its spin lies 0.75 eV lower. Among the states within 0.1 eV of the edge, that vertical distance falls to about 0.72 eV. The other spin's edge lies about 0.75 eV lower.", "With a gap under 0.1 eV the masses are unsure, since a slight error in the levels could close it, or change a light mass greatly.", "The remaining notes are on the crystal's structure and ground state.", "The magnetic order is undecided, since the lowest states are too close to rank with confidence."]}, "run_times": {"this_property": ["r²SCAN single point with band energies, 5 runs (8 atoms, 576 k-points, spin-polarised): from 61 s (bands at 71 k-points) to 2.8 min (bands at 320 k-points) on 16 vCPUs (Intel Xeon), summing to 9.6 min.", "BoltzTraP2, band interpolation and Boltzmann transport (8 atoms, 5 bands, 228 irreducible k-points): 7 s on 4 vCPUs (AMD EPYC).", "Together these used 2.6 vCPU-hours."]}}